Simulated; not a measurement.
{"formula": "SrMgCu", "space_group": "C2/m", "property": "plasma frequency and Fermi velocity", "method": {"name": "r²SCAN", "program": "The DFT code and BoltzTraP2 26.3.1", "known_error": "In our tests on 28 metals, its plasma frequencies missed the measured ones by 13% in the median and were mostly too high, most of all in the magnets Fe and FeSn, at 1.7 and 2.6 times the measured."}, "notes": ["BoltzTraP2 interpolated the bands from 2799 irreducible k-points. The sums over the Fermi surface are at 300 K, without spin–orbit coupling. The plasma frequency is Drude's, unscreened. All electrons are taken to have one mean free path λ, which isn't calculated. Correlations that make electrons heavier are left out."], "values": {"plasma_frequency_eV": 4.05, "rms_fermi_velocity_1e5_m_per_s": 5.15, "resistivity_times_mean_free_path_1e-16_ohm_m2": 17.1, "lowest_plasma_frequency_eV": 3.14, "highest_plasma_frequency_eV": 4.7, "resistivity_times_mean_free_path_along_best_axis_1e-16_ohm_m2": 13.2, "resistivity_times_mean_free_path_along_worst_axis_1e-16_ohm_m2": 24.6}, "structure": {"cell": {"a": 13.425, "b": 4.262, "c": 5.831, "beta": 102.73}, "sites": [["Sr", "4i", 0.1267, 0, 0.3131], ["Mg", "4i", 0.4032, 0, 0.2081], ["Cu", "4i", 0.2258, 0, 0.8895]], "relaxed_in": "r²SCAN", "starting_structure": "a calculated one from the Alexandria database"}, "ground_state": {"method": "r²SCAN", "program": "dft", "energy_above_hull_meV_per_atom": 42, "magnetic_order": "none"}, "notes_on_the_results": {"notes": ["The plasma frequency is 4.70 eV along b, 4.14 at 3° from the normal to the bc plane and 3.14 at 3° from c, with a root mean square of 4.05. On their own k-mesh, these sums have 0.64 states per eV and atom at the Fermi level.", "The resistivity times λ is 13.2 × 10⁻¹⁶ Ω m² along b, 17.0 at 4° from the normal to the bc plane and 24.6 at 4° from c, with a harmonic mean of 17.1."]}, "run_times": {"this_property": ["r²SCAN single point with band energies, 8 runs (6 atoms, 315 k-points): from 9 s (bands at 128 k-points) to 17 s (bands at 1,400 k-points) on 16 vCPUs (AMD EPYC), summing to 95 s.", "BoltzTraP2, band interpolation and Boltzmann transport, 4 runs (6 atoms, 5 bands): from 8 s (128 irreducible k-points) to 48 s (2,799 irreducible k-points) on 4 vCPUs (AMD EPYC), summing to 80 s.", "Together these used 31 vCPU-minutes."]}}